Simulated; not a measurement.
{"formula": "Hf4SbAs2P", "space_group": "P-6m2", "property": "relaxed structure and formation energy", "method": {"name": "r²SCAN", "program": "dft", "known_error": "On compounds other than oxides and halides in our tests, it missed measured formation enthalpies by 0.06 eV per atom and volumes by 1.6% on average. Its competing phases and elements may have used any of our builds. Put on one zero, their energies agreed within 0.13 meV per atom in nine of ten, but about one magnetic run in fifty ended in another state."}, "notes": ["A learned potential took the relaxation's first steps, and DFT finished it. No distortion of lower symmetry was looked for, except any that an order of spins or orbitals brings, so the crystal may be unstable against one.", "The values with spin–orbit coupling rest on a further run, with no atom moved. All the others leave it out.", "The hull is built from a list of measured and predicted phases of these elements, in the same method. Most of those were relaxed by a learned potential and then loosely by DFT, which in a few left the potential's cell as it was.", "In our tests the cohesive energies of 22 transition metals missed by 0.4 eV per atom on average, and a compound carries its elements' errors in proportion.", "The states at the Fermi level are averaged over about 0.1 eV.", "A label such as Hf1 counts that element's sites, in the structure's order.", "Our list of phases has no other structure of this formula, so none was compared."], "values": {"formation_energy_eV_per_atom": -1.062, "energy_above_hull_meV_per_atom": 74, "cohesive_energy_eV_per_atom": 5.7, "band_gap_eV": 0.0, "states_at_fermi_level_per_eV_per_atom": 0.24, "unenhanced_sommerfeld_coefficient_mJ_per_K2_per_mol_of_atoms": 0.56, "density_g_per_cm3": 10.41, "volume_Å3_per_atom": 20.27, "magnetic_order": "none", "formation_energy_with_spin_orbit_eV_per_atom": -1.063, "band_gap_with_spin_orbit_eV": 0.0, "states_at_fermi_level_with_spin_orbit_per_eV_per_atom": 0.23, "dimensions_of_bonding": 3, "is_polar": false, "nearest_neighbours_Å": {"Hf–As": 2.64, "Hf–P": 2.72, "Hf–Sb": 2.91}, "neighbours": {"Hf1": "3 As at 2.66 Å, 3 P at 2.72 Å and 4 Hf (1 at 3.20 and 3 at 3.68 Å) [HfAs₃P₃ octahedron]", "Hf2": "3 As at 2.64 Å, 3 Sb at 2.91 Å and 3 Hf at 3.68 Å", "Sb": "6 Hf at 2.91 Å [trigonal prism]", "As": "6 Hf (3 at 2.64 and 3 at 2.66 Å)", "P": "6 Hf at 2.72 Å"}, "shortest_distances_of_other_pairs_Å": {"Sb–Sb": 3.8}, "lowest_mixture_of_other_formulas": [{"formula": "Hf2AsP", "space_group": "P6_3/mmc", "share_of_atoms": 0.5, "formation_energy_eV_per_atom": -1.352, "structure_is_by_analogy": true}, {"formula": "Hf2SbAs", "space_group": "P6_3/mmc", "share_of_atoms": 0.5, "formation_energy_eV_per_atom": -0.921, "structure_is_by_analogy": true}], "energy_above_that_mixture_meV_per_atom": 74}, "structure": {"cell": {"a": 3.804, "c": 12.941}, "sites": [["Hf", "2g", 0, 0, 0.3764], ["Hf", "2h", "1/3", "2/3", 0.148], ["Sb", "1a", 0, 0, 0], ["As", "2i", "2/3", "1/3", 0.2608], ["P", "1d", "1/3", "2/3", 0.5]], "relaxed_in": "r²SCAN", "before_relaxation": {"source": "a calculated one from the Open Quantum Materials Database", "space_group": "P-6m2", "cell": {"a": 3.805, "c": 13.034}, "sites": [["Hf", "2g", 0, 0, 0.3767], ["Hf", "2h", "1/3", "2/3", 0.1483], ["Sb", "1a", 0, 0, 0], ["As", "2i", "2/3", "1/3", 0.261], ["P", "1d", "1/3", "2/3", 0.5]]}}, "notes_on_the_results": {"notes": ["Through its 3 As and 3 P, Hf1 shares a face with 1 Hf, edges with 9 Hf, and corners with 9 Hf (Hf–P/As–Hf 132 to 179°). Through its 3 As, Hf2 shares edges with 3 Hf, and corners with 9 Hf (Hf–As–Hf 92 to 179°). That count leaves out Sb.", "The formation energy is relative to hcp Hf, rhombohedral Sb, black As (not its usual form) and black P (measured enthalpies usually start from red P or else from white P, which lies higher).", "No lower state came from starting with parallel spins.", "Its electrons could fill whole bands, but these overlap the next by at least 0.96 eV."]}, "run_times": {"relaxation_and_ground_state": ["The learned potential PET-MAD, first guess at the structure, which DFT may not use (8 atoms): 14 s on 4 vCPUs (AMD EPYC).", "r²SCAN single point, 5 runs (8 atoms): from 12 s (72 k-points, spin-polarised) to 42 s (676 k-points) on 4 vCPUs (Intel Xeon), summing to 2.2 min.", "r²SCAN relaxation (8 atoms, 300 k-points, 5 steps): 22 s on 4 vCPUs (Intel Xeon).", "r²SCAN single point with band energies (8 atoms, 300 k-points, bands at 123 k-points): 47 s on 4 vCPUs (Intel Xeon).", "r²SCAN single point with density of states (8 atoms, 192 k-points, 1,536-point k-mesh for the density of states): 32 s on 4 vCPUs (Intel Xeon).", "r²SCAN+SOC single point with density of states (8 atoms, 192 k-points, 1,536-point k-mesh for the density of states): 55 s on 16 vCPUs (Intel Xeon).", "Together these used 31 vCPU-minutes."]}}